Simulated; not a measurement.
{"material": "TiSi₂ on GaN(0001)", "family": "contacts to nitride semiconductors", "design": {"semiconductor": "GaN", "face": "(0001)", "contact": "TiSi2"}, "name": "TiSi₂ on GaN(0001)", "semiconductor": "GaN", "semiconductor_face": "(0001)", "contact": "TiSi2", "contact_structure": "C54", "contact_space_group": "Fddd", "spin": "none, so any magnetic order is left out", "terminating_element": null, "segregated_element": null, "method": "Periodic cells of alternating semiconductor and contact, each with two interfaces and its own orientation of the contact, which takes the strain. The learned potential PET-MAD chose each cell's endings and arrangement. Our DFT code then relaxed all but the semiconductor's middle in r²SCAN (PAW, 480 eV). A barrier joins r²SCAN's Fermi level to the bulk's HSE06 band edges through the electrostatic potential in that middle, with spin–orbit coupling in the valence edge. It is the named face's, and the interface energy is the mean of that face's and the opposite one's. The interface energy is against the bulk semiconductor and the strained contact, whose strain energy is the learned potential's, at the chemical potentials given, which are in the middle of any range that is left free, and against the pure element for any added atoms. That with no reservoir has each cell at the potentials that favour it least, of those that the two crystals allow. A relaxation has settled once its forces are under 0.12 eV/Å and the next step promises under 0.03 eV, or once they are under 0.35 eV/Å and two steps have gained under 0.03 eV.", "check_against_measurements": {"summary": "This method failed its comparison with measurements on such contacts. Against published electron barriers of 13 contacts on GaN and AlN, it was 1.16 eV off (root mean square), though studies of n-type and p-type layers differ by more than that among themselves. Within one study, the difference between two contacts was 1.00 eV off, which is worse than the 0.42 eV of predicting none. AlGaN₂, BN, most compounds and interface energies are unchecked. That comparison came before the search was made to favour stoichiometric faces, and a rerun of most of its cases was still worse than predicting none. The calculated gaps of GaN and AlN are 3.15 and 5.61 eV, against a measured 3.43 (Liu et al., MRS Proceedings) and 6.02 (Physical Review B 82, 075208, 2010). So these values are this method's, and aren't known to be a real contact's.", "properties": {}}, "notes": ["with one cell, the barrier is that of the arrangement found, and another search could give a different one", "on this polar face the barrier is rough, as the potential's slope in the semiconductor's middle is followed in a straight line to the face", "every interface is clean and at 0 K; the search lets the outer 3 to 4 Å of each crystal mix, which for a reactive metal can take up most or all of the contact, as that may be only 11 Å thick", "the search is short and can miss the lowest arrangement, and the barriers have no image lowering or band bending", "the k-mesh is shifted to leave out the zone's centre, so states at a band's very edge aren't sampled; a negative barrier means that the Fermi level lies in the band, and its size is rough", "VASP supplied the band edges' small steps from the k-mesh to the true extrema, and the spin–orbit shift", "in choosing the cells, any more or less N than a stoichiometric face has was priced at whichever end of the semiconductor's range of chemical potentials favours it least", "the search could add or remove outer atoms, so the element that meets the contact needn't be the one that usually ends this face"], "caution": "Some of these results are doubtful; see the notes after them.", "electron_barrier_eV": 0.81, "hole_barrier_eV": 2.34, "hse06_band_gap_eV": 3.15, "interface_energy_J_per_m2": 0.62, "interface_energy_with_no_reservoir_J_per_m2": 1.56, "values_are": "means over the cells", "cells_without_a_result": 0, "barrier_standard_error_eV": 0.27, "barrier_standard_error_is": "from the 0.27 eV by which such a contact's cells usually scatter", "chemical_potentials_against_the_elements_eV": {"Ga": -0.65, "N": -0.65, "Ti": -0.79, "Si": -0.4}, "cells": [{"contact_face": "(001)", "contact_strains_percent": [2.5, 1.9], "area_angstrom2": 61.6, "formula": "Ga56N64Si39Ti22", "electron_barrier_eV": 0.81, "hole_barrier_eV": 2.34, "interface_energy_J_per_m2": 0.62, "rough_electron_barrier_at_the_opposite_face_eV": 0.7, "k_mesh": [4, 4, 1], "largest_force_eV_per_angstrom": 0.078, "relaxation_settled": true, "thickest_mixed_layer_angstrom": 0.6, "contact_atoms": 61, "contact_atoms_over_3.6_angstrom_from_the_semiconductors": 30, "structure_from_the_learned_potential": {"lattice_angstrom": [[-1.594, 8.284, 0.0], [-6.377, -5.523, 0.0], [0.525, -0.044, 36.46]], "species": ["Si", "Si", "Si", "Ti", "Si", "Si", "Si", "Ti", "Ti", "N", "Si", "Ti", "Ti", "Ti", "Si", "Si", "Si", "N", "N", "N", "N", "N", "N", "N", "Ga", "Ga", "Ga", "Ga", "Ga", "Ga", "Ga", "N", "N", "N", "N", "N", "N", "N", "Ga", "Ga", "Ga", "Ga", "Ga", "Ga", "Ga", "N", "N", "N", "N", "N", "N", "N", "Ga", "Ga", "Ga", "Ga", "Ga", "Ga", "Ga", "N", "N", "N", "N", "N", "N", "N", "Ga", "Ga", "Ga", "Ga", "Ga", "Ga", "Ga", "N", "N", "N", "N", "N", "N", "N", "Ga", "Ga", "Ga", "Ga", "Ga", "Ga", "Ga", "N", "N", "N", "N", "N", "N", "N", "Ga", "Ga", "Ga", "Ga", "Ga", "Ga", "Ga", "N", "N", "N", "N", "N", "N", "N", "Ga", "Ga", "Ga", "Ga", "Ga", "Ga", "Ga", "Ga", "N", "N", "N", "N", "Ga", "Ga", "N", "Ga", "N", "Ga", "N", "Ga", "Ga", "Ti", "N", "Ti", "N", "N", "N", "N", "N", "Si", "Si", "Si", "N", "Ti", "Ti", "Si", "Si", "Si", "Si", "Ti", "Ti", "Si", "Ti", "Si", "Si", "Si", "Ti", "Ti", "Ti", "Si", "Si", "Si", "Si", "Si", "Si", "Ti", "Ti", "Ti", "Si", "Si", "Si", "Si", "Si", "Si", "Ti", "Ti", "Ti", "Si", "Si", "Si", "Si", "Si", "Si"], "cartesian_positions_angstrom": [[-2.534, 0.644, -14.897], [-1.12, 5.216, -14.82], [-4.723, -1.121, -14.809], [-5.21, 1.492, -14.81], [-3.087, 3.326, -14.78], [-7.704, 2.559, -14.72], [-5.786, 4.213, -14.628], [-3.752, 6.158, -14.568], [-6.768, -3.025, -14.568], [-5.091, 1.251, -12.82], [-0.844, 0.18, -12.684], [-3.472, 0.042, -12.636], [-6.259, -0.359, -12.642], [-4.532, 3.078, -12.578], [-4.609, -2.464, -12.599], [-2.694, 5.164, -12.45], [-1.901, 2.835, -12.423], [-0.056, 0.012, -10.956], [-4.739, -2.777, -10.784], [-3.114, 5.515, -10.698], [-3.213, -0.002, -10.647], [-1.588, 2.737, -10.635], [-6.394, -0.047, -10.65], [-4.772, 2.842, -10.611], [-6.396, 1.848, -10.179], [-6.346, -3.718, -10.123], [-1.585, -0.916, -10.084], [-3.21, 1.835, -9.992], [-4.79, -0.931, -10.006], [-4.744, 4.657, -9.996], [-1.562, 4.577, -9.943], [-6.394, 1.852, -8.189], [-6.36, -3.693, -8.162], [-1.578, -0.921, -8.137], [-4.785, -0.932, -8.09], [-3.189, 1.838, -8.075], [-4.776, 4.634, -8.081], [-1.593, 4.592, -8.04], [-4.801, 2.765, -7.476], [-7.96, 2.76, -7.473], [-6.372, 0.026, -7.458], [-3.178, -0.01, -7.454], [-1.58, 2.74, -7.441], [-4.794, -2.764, -7.438], [-3.18, 5.537, -7.425], [-4.788, -2.764, -5.507], [-6.371, 0.011, -5.517], [-3.184, -0.005, -5.515], [-4.788, 2.762, -5.528], [0.002, 0.0, -5.53], [-1.587, 2.754, -5.506], [-3.186, 5.527, -5.497], [-6.376, -3.687, -4.855], [-1.586, 4.602, -4.863], [-4.782, -0.918, -4.862], [-6.376, 1.846, -4.86], [-1.59, -0.916, -4.857], [-3.192, 1.841, -4.867], [-4.783, 4.6, -4.861], [-6.377, -3.682, -2.917], [-1.594, 4.602, -2.917], [-4.783, -0.92, -2.917], [-6.377, 1.841, -2.917], [-1.594, -0.92, -2.917], [-3.188, 1.841, -2.917], [-4.783, 4.602, -2.917], [-4.783, -2.761, -2.277], [-6.377, 0.0, -2.277], [-3.188, 0.0, -2.277], [-4.783, 2.761, -2.277], [0.0, 0.0, -2.277], [-1.594, 2.761, -2.277], [-3.188, 5.522, -2.277], [-4.783, -2.761, -0.32], [-6.377, 0.0, -0.32], [-3.188, 0.0, -0.32], [-4.783, 2.761, -0.32], [0.0, 0.0, -0.32], [-1.594, 2.761, -0.32], [-3.188, 5.522, -0.32], [-6.377, -3.682, 0.32], [-1.594, 4.602, 0.32], [-4.783, -0.92, 0.32], [-6.377, 1.841, 0.32], [-1.594, -0.92, 0.32], [-3.188, 1.841, 0.32], [-4.783, 4.602, 0.32], [-6.377, -3.682, 2.277], [-1.594, 4.602, 2.277], [-4.783, -0.92, 2.277], [-6.377, 1.841, 2.277], [-1.594, -0.92, 2.277], [-3.188, 1.841, 2.277], [-4.783, 4.602, 2.277], [-4.783, -2.761, 2.917], [-6.377, 0.0, 2.917], [-3.188, 0.0, 2.917], [-4.783, 2.761, 2.917], [0.0, 0.0, 2.917], [-1.594, 2.761, 2.917], [-3.188, 5.522, 2.917], [-4.795, -2.76, 4.872], [-6.366, 0.015, 4.894], [-3.191, 0.002, 4.886], [-4.791, 2.75, 4.891], [0.011, -0.02, 4.892], [-1.602, 2.764, 4.878], [-3.19, 5.522, 4.876], [-6.388, -3.696, 5.474], [-1.584, 4.614, 5.479], [-4.782, -0.924, 5.506], [-6.369, 1.843, 5.561], [-1.598, -0.92, 5.494], [-3.192, 1.842, 5.508], [-4.793, 4.6, 5.467], [-3.214, 5.528, 8.067], [-4.811, 4.609, 7.409], [-6.406, -3.722, 7.422], [-1.612, -0.917, 7.468], [-4.777, -0.942, 7.485], [-1.571, 2.774, 8.033], [-4.724, 2.822, 8.141], [-6.349, 1.851, 7.626], [-4.823, -2.808, 8.038], [-1.56, 4.628, 7.442], [-3.202, -0.002, 8.089], [-3.184, 1.841, 7.488], [-0.038, -0.004, 8.119], [-6.341, -0.027, 8.15], [-2.78, 4.441, 10.444], [-5.165, -2.975, 9.951], [-2.72, 1.935, 11.191], [-3.209, 0.031, 10.082], [-0.287, 0.006, 10.094], [-4.209, 3.24, 10.021], [-1.49, 3.06, 9.971], [-6.156, -0.282, 10.173], [-6.401, -1.98, 10.761], [-1.747, -0.409, 10.945], [-5.758, -4.339, 11.05], [-3.115, 6.211, 11.232], [-5.207, 5.616, 11.227], [-7.219, 1.166, 11.227], [-4.651, 0.004, 11.148], [-5.258, 2.902, 11.381], [-2.078, 0.596, 13.224], [-4.201, -1.268, 13.225], [-3.109, 6.119, 13.299], [-4.742, 1.445, 13.293], [-6.949, -0.439, 13.259], [-6.322, -3.085, 13.234], [-7.349, 2.505, 13.346], [-2.614, 3.378, 13.269], [-5.226, 4.276, 13.361], [-5.51, -0.819, 15.358], [-3.911, 3.796, 15.428], [-0.775, 0.117, 15.382], [-1.314, 2.845, 15.368], [-6.086, 1.92, 15.402], [-2.895, -1.768, 15.415], [-3.371, 1.082, 15.405], [-1.75, 5.651, 15.395], [-4.996, -3.525, 15.396], [-1.539, 4.251, 17.513], [-6.329, 3.342, 17.498], [-3.111, -0.348, 17.484], [-5.77, 0.573, 17.483], [-4.164, 5.215, 17.521], [-0.945, 1.534, 17.482], [-3.709, 2.389, 17.493], [-2.093, 6.989, 17.49], [-5.284, -2.212, 17.513], [-7.112, 1.076, 19.59], [-3.919, -2.674, 19.654], [-2.329, 1.963, 19.54], [-2.898, 4.721, 19.668], [-6.11, -4.489, 19.662], [-4.466, 0.09, 19.55], [-4.943, 2.919, 19.578], [-1.754, -0.822, 19.621], [-6.549, -1.73, 19.644]]}, "structure_relaxed_in_r2scan": {"lattice_angstrom": [[-1.594, 8.284, 0.0], [-6.377, -5.523, 0.0], [0.544, -0.062, 36.485]], "species": ["Si", "Si", "Si", "Ti", "Si", "Si", "Si", "Ti", "Ti", "N", "Si", "Ti", "Ti", "Ti", "Si", "Si", "Si", "N", "N", "N", "N", "N", "N", "N", "Ga", "Ga", "Ga", "Ga", "Ga", "Ga", "Ga", "N", "N", "N", "N", "N", "N", "N", "Ga", "Ga", "Ga", "Ga", "Ga", "Ga", "Ga", "N", "N", "N", "N", "N", "N", "N", "Ga", "Ga", "Ga", "Ga", "Ga", "Ga", "Ga", "N", "N", "N", "N", "N", "N", "N", "Ga", "Ga", "Ga", "Ga", "Ga", "Ga", "Ga", "N", "N", "N", "N", "N", "N", "N", "Ga", "Ga", "Ga", "Ga", "Ga", "Ga", "Ga", "N", "N", "N", "N", "N", "N", "N", "Ga", "Ga", "Ga", "Ga", "Ga", "Ga", "Ga", "N", "N", "N", "N", "N", "N", "N", "Ga", "Ga", "Ga", "Ga", "Ga", "Ga", "Ga", "Ga", "N", "N", "N", "N", "Ga", "Ga", "N", "Ga", "N", "Ga", "N", "Ga", "Ga", "Ti", "N", "Ti", "N", "N", "N", "N", "N", "Si", "Si", "Si", "N", "Ti", "Ti", "Si", "Si", "Si", "Si", "Ti", "Ti", "Si", "Ti", "Si", "Si", "Si", "Ti", "Ti", "Ti", "Si", "Si", "Si", "Si", "Si", "Si", "Ti", "Ti", "Ti", "Si", "Si", "Si", "Si", "Si", "Si", "Ti", "Ti", "Ti", "Si", "Si", "Si", "Si", "Si", "Si"], "cartesian_positions_angstrom": [[-2.526, 0.725, -14.871], [-1.126, 5.287, -14.798], [-4.725, -1.068, -14.793], [-5.215, 1.546, -14.792], [-3.108, 3.378, -14.742], [-7.742, 2.655, -14.726], [-5.802, 4.252, -14.571], [-3.763, 6.209, -14.555], [-6.739, -2.94, -14.558], [-5.104, 1.263, -12.816], [-0.867, 0.19, -12.667], [-3.487, 0.071, -12.652], [-6.24, -0.361, -12.679], [-4.518, 3.033, -12.56], [-4.639, -2.411, -12.61], [-2.746, 5.189, -12.45], [-1.908, 2.833, -12.437], [-0.063, 0.012, -10.914], [-4.736, -2.782, -10.767], [-3.128, 5.513, -10.677], [-3.217, -0.001, -10.616], [-1.585, 2.744, -10.621], [-6.406, -0.034, -10.643], [-4.778, 2.831, -10.577], [-6.404, 1.843, -10.177], [-6.346, -3.709, -10.123], [-1.606, -0.909, -10.079], [-3.206, 1.83, -10.006], [-4.799, -0.921, -10.036], [-4.757, 4.648, -9.994], [-1.563, 4.582, -9.953], [-6.394, 1.848, -8.16], [-6.363, -3.693, -8.147], [-1.583, -0.922, -8.117], [-4.79, -0.934, -8.08], [-3.191, 1.837, -8.059], [-4.777, 4.63, -8.065], [-1.595, 4.591, -8.033], [-4.8, 2.761, -7.481], [-7.962, 2.758, -7.476], [-6.372, 0.02, -7.465], [-3.186, -0.012, -7.463], [-1.583, 2.739, -7.45], [-4.795, -2.764, -7.446], [-3.181, 5.535, -7.431], [-4.788, -2.765, -5.499], [-6.373, 0.008, -5.508], [-3.186, -0.006, -5.508], [-4.788, 2.762, -5.517], [0.0, -0.0, -5.518], [-1.588, 2.754, -5.5], [-3.187, 5.526, -5.489], [-6.377, -3.688, -4.863], [-1.588, 4.601, -4.871], [-4.783, -0.92, -4.87], [-6.377, 1.844, -4.869], [-1.592, -0.917, -4.866], [-3.193, 1.839, -4.876], [-4.784, 4.599, -4.869], [-6.377, -3.682, -2.917], [-1.594, 4.602, -2.917], [-4.783, -0.92, -2.917], [-6.377, 1.841, -2.917], [-1.594, -0.92, -2.917], [-3.188, 1.841, -2.917], [-4.783, 4.602, -2.917], [-4.783, -2.761, -2.277], [-6.377, 0.0, -2.277], [-3.188, 0.0, -2.277], [-4.783, 2.761, -2.277], [0.0, 0.0, -2.277], [-1.594, 2.761, -2.277], [-3.188, 5.522, -2.277], [-4.783, -2.761, -0.32], [-6.377, 0.0, -0.32], [-3.188, 0.0, -0.32], [-4.783, 2.761, -0.32], [0.0, 0.0, -0.32], [-1.594, 2.761, -0.32], [-3.188, 5.522, -0.32], [-6.377, -3.682, 0.32], [-1.594, 4.602, 0.32], [-4.783, -0.92, 0.32], [-6.377, 1.841, 0.32], [-1.594, -0.92, 0.32], [-3.188, 1.841, 0.32], [-4.783, 4.602, 0.32], [-6.377, -3.682, 2.277], [-1.594, 4.602, 2.277], [-4.783, -0.92, 2.277], [-6.377, 1.841, 2.277], [-1.594, -0.92, 2.277], [-3.188, 1.841, 2.277], [-4.783, 4.602, 2.277], [-4.783, -2.761, 2.917], [-6.377, 0.0, 2.917], [-3.188, 0.0, 2.917], [-4.783, 2.761, 2.917], [0.0, 0.0, 2.917], [-1.594, 2.761, 2.917], [-3.188, 5.522, 2.917], [-4.798, -2.763, 4.86], [-6.371, 0.012, 4.876], [-3.188, -0.011, 4.869], [-4.782, 2.74, 4.876], [0.002, -0.019, 4.884], [-1.602, 2.767, 4.864], [-3.194, 5.518, 4.859], [-6.394, -3.692, 5.49], [-1.594, 4.617, 5.502], [-4.786, -0.925, 5.504], [-6.372, 1.839, 5.553], [-1.603, -0.937, 5.52], [-3.179, 1.826, 5.509], [-4.792, 4.592, 5.476], [-3.265, 5.499, 8.185], [-4.83, 4.578, 7.392], [-6.418, -3.703, 7.432], [-1.617, -0.939, 7.475], [-4.784, -0.937, 7.467], [-1.587, 2.809, 8.072], [-4.716, 2.785, 8.107], [-6.363, 1.848, 7.574], [-4.812, -2.806, 8.036], [-1.578, 4.64, 7.437], [-3.202, -0.03, 8.11], [-3.155, 1.81, 7.468], [-0.046, -0.003, 8.099], [-6.357, -0.022, 8.137], [-2.918, 4.458, 10.573], [-5.122, -2.884, 9.946], [-2.622, 1.928, 11.103], [-3.229, -0.142, 10.141], [-0.255, 0.119, 10.067], [-4.121, 2.941, 9.927], [-1.494, 3.197, 10.004], [-6.108, -0.198, 10.156], [-6.38, -1.906, 10.787], [-1.675, -0.34, 10.965], [-5.65, -4.266, 11.018], [-2.966, 6.287, 11.193], [-5.133, 5.901, 11.148], [-7.217, 1.215, 11.2], [-4.671, 0.117, 11.192], [-5.156, 2.948, 11.308], [-2.027, 0.666, 13.231], [-4.14, -1.169, 13.257], [-3.088, 6.156, 13.255], [-4.737, 1.508, 13.279], [-6.908, -0.382, 13.226], [-6.267, -3.011, 13.203], [-7.334, 2.586, 13.306], [-2.633, 3.393, 13.185], [-5.187, 4.376, 13.253], [-5.511, -0.769, 15.362], [-3.899, 3.842, 15.384], [-0.745, 0.173, 15.376], [-1.306, 2.906, 15.336], [-6.096, 1.965, 15.385], [-2.861, -1.717, 15.398], [-3.344, 1.108, 15.386], [-1.748, 5.709, 15.378], [-4.954, -3.495, 15.368], [-1.531, 4.3, 17.517], [-6.318, 3.396, 17.52], [-3.103, -0.302, 17.504], [-5.759, 0.62, 17.495], [-4.154, 5.251, 17.526], [-0.951, 1.586, 17.477], [-3.683, 2.44, 17.473], [-2.089, 7.043, 17.507], [-5.256, -2.167, 17.521], [-7.103, 1.122, 19.604], [-3.91, -2.629, 19.676], [-2.31, 2.019, 19.545], [-2.857, 4.752, 19.698], [-6.1, -4.437, 19.669], [-4.45, 0.127, 19.574], [-4.908, 2.956, 19.589], [-1.762, -0.755, 19.641], [-6.548, -1.657, 19.662]]}}], "notes_on_the_results": {"notes": ["in cell 1 the two interfaces together hold much more N than the semiconductor's formula gives, as the search could add and remove atoms; a real contact with less N to draw on could have another barrier", "the search could add or remove atoms at the chemical potentials given, as if from a reservoir, and the interface energy includes what that gained; had the two crystals been their only source, with pure elements left over, the same cells would give 1.56 J/m², or less if those elements reacted in turn"]}, "run_times": ["structure search with the learned potential PET-MAD, 3 runs (155 to 186 atoms): 549 to 891 s each on 16 vCPUs (AMD EPYC, Intel Xeon).", "r²SCAN relaxation in our DFT code (181 atoms): 268 s on 16 vCPUs (AMD EPYC).", "r²SCAN single point in our DFT code (181 atoms): 1,397 s on 16 vCPUs (AMD EPYC)."]}